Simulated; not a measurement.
{"formula": "SrCa7Mn7TiO24", "space_group": "R3m", "property": "magnetic ordering temperature, exchange couplings and magnons", "method": {"name": "r²SCAN linear response, with a classical Monte Carlo", "program": "The DFT code and UppASD 6.0.2"}, "notes": ["The spins are turned slightly, with all the electrons free to relax, and the energy is mapped on E = −Σ J e·e over pairs of unit vectors, so a positive J favours parallel spins.", "In a ferrimagnet the Curie–Weiss temperature describes only the susceptibility far above the transition, and says little about the transition itself.", "The magnons are from linear spin-wave theory without anisotropy.", "The response leaves out the U with which the crystal was relaxed.", "The Curie–Weiss temperature is much rougher than an ordering temperature, and can have the wrong sign where couplings compete.", "A coupling's neighbours are the number of such pairs that an atom of its first site has, on average.", "With the same couplings, quantum spins S would have mean-field and Curie–Weiss temperatures (S + 1)/S times as large as these classical ones.", "An element's sites are numbered as they come in the structure.", "The remaining notes are on the crystal's structure and ground state.", "In our tests on oxides, the gap in r²SCAN with a U missed measured ones by 0.5 eV on average, and was about as often too wide as too narrow.", "r²SCAN+U can choose the wrong magnetic order, or give one to a crystal that really has none."], "caution": "Some of these results are doubtful; see the notes after them.", "structure": {"cell": {"a": 10.612, "c": 13}, "sites": [["Sr", "3a", 0, 0, -0.0009], ["Ca", "3a", 0, 0, 0.4959], ["Ca", "9b", 0.1653, 0.8347, 0.3307], ["Ca", "9b", 0.1678, 0.8322, 0.8321], ["Mn", "3a", 0, 0, 0.2489], ["Mn", "9b", 0.1662, 0.8338, 0.581], ["Mn", "9b", 0.1672, 0.8328, 0.0817], ["Ti", "3a", 0, 0, 0.7467], ["O", "9b", 0.0843, 0.9157, 0.1669], ["O", "9b", 0.0845, 0.9155, 0.6628], ["O", "9b", 0.2479, 0.7521, 0.4981], ["O", "9b", 0.2504, 0.7496, 0.9986], ["O", "18c", 0.0004, 0.2532, 0.9983], ["O", "18c", 0.0844, 0.4174, 0.1646]], "relaxed_in": "r²SCAN+U (U = 1.7 eV on Mn and 1.4 eV on Ti)", "starting_structure": "a calculated one from the Materials Project"}, "values": {"curie_temperature_K": 129, "mean_field_temperature_K": 253, "curie_weiss_temperature_K": -432, "model_keeps_the_order": true, "magnon_bandwidth_meV": 56, "spin_wave_stiffness_meV_Å2": 317, "exchange_stiffness_pJ_per_m": 0.9, "mean_spins_with_what_they_induce_μB": {"Mn1": 2.94, "Mn2": 2.94, "Mn3": 2.92}, "chief_couplings": [{"pair": "Mn2–Mn3", "distance_Å": 3.74, "neighbours": 2, "spins": "opposed", "J_meV": -18.2}, {"pair": "Mn2–Mn3", "distance_Å": 3.77, "neighbours": 2, "spins": "opposed", "J_meV": -17.6}, {"pair": "Mn1–Mn3", "distance_Å": 3.74, "neighbours": 3, "spins": "opposed", "J_meV": -15.1}, {"pair": "Mn1–Mn3", "distance_Å": 3.76, "neighbours": 3, "spins": "opposed", "J_meV": -15.1}, {"pair": "Mn3–Mn3", "distance_Å": 5.31, "neighbours": 4, "spins": "parallel", "J_meV": -1.8}, {"pair": "Mn2–Mn2", "distance_Å": 5.29, "neighbours": 2, "spins": "parallel", "J_meV": -3.1}, {"pair": "Mn2–Mn2", "distance_Å": 5.31, "neighbours": 6, "spins": "parallel", "J_meV": -2.9}]}, "ground_state": {"method": "r²SCAN+U", "program": "dft", "energy_above_hull_meV_per_atom": 59, "magnetic_order": "ferrimagnetic"}, "notes_on_the_results": {"notes": ["In this calculation it is an insulator.", "All of one atom's couplings add up to: Mn1 +65.1, Mn2 +38.5, Mn3 +84.5 meV. In such a sum each counts as positive where it favours this order. The model fades them out between 7 and 14 Å, and each sum is of the faded ones, though the chief couplings are given whole. Couplings that aren't listed change these sums markedly. In the model, parallel spins lie 87 meV per spin above this order, with the structure held.", "In the model this order is stable against every small turn, so no spiral, canting or other order lies lower.", "The response is on a k-mesh of 80 points, with a smearing of 0.05 eV.", "For Cr, Mn, Fe and Ni, r²SCAN's couplings are usually too strong (judging by Alaei et al., arXiv:2504.15764). Classical spins order too low, which partly hides that in the temperature."]}, "run_times": {"this_property": ["r²SCAN single point (40 atoms, 50 k-points, spin-polarised, light settings): 26 s on 16 vCPUs (Intel Xeon).", "r²SCAN single point with exchange couplings (40 atoms, 80 k-points, spin-polarised): 5.7 min on 16 vCPUs (Intel Xeon).", "UppASD, classical Heisenberg Monte Carlo temperature scan with the model's ground state and spin waves (7 spins and 619 couplings per cell, supercells of some thousands of spins): 2.5 min on 2 vCPUs (AMD EPYC).", "Together these used 1.7 vCPU-hours."]}}